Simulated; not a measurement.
{"formula": "Y2P4O13", "space_group": "C222_1", "property": "vacancy", "of": {"defect": "P vacancy", "charge": 0}, "method": {"name": "r²SCAN supercell, relaxed in a fixed cell", "program": "dft", "known_error": "In 25 pure metals the vacancy's energy was 0.3 eV from the measured one on average and up to 1.1 eV off, and five vacancies other than O's in compounds with a gap were 0.2 to 1.1 eV too low; no alloy or metallic compound was checked, and of magnetic compounds only two oxides, whose O vacancies were 0.3 and 0.9 eV too high."}, "notes": ["Only the neutral defect was calculated, though in a crystal with a gap a charged one may cost less.", "An element's sites are numbered in the order in which the structure lists them.", "The remaining notes are on the crystal's structure and ground state.", "The gap in r²SCAN is typically 20 to 30% too narrow, by our tests."], "caution": "The crystal's structure or ground state is in some doubt; see the notes after the results.", "structure": {"cell": {"a": 7.041, "b": 17.35, "c": 8.588}, "sites": [["Y", "8c", 0.2502, 0.1465, 0.1467], ["P", "8c", 0.2138, 0.4359, 0.2737], ["P", "8c", 0.2407, 0.1594, 0.5008], ["O", "4b", 0, 0.4109, 0.25], ["O", "8c", 0.0789, 0.3518, 0.9032], ["O", "8c", 0.0787, 0.1574, 0.3828], ["O", "8c", 0.2044, 0.0837, 0.6062], ["O", "8c", 0.2092, 0.1162, 0.8962], ["O", "8c", 0.2336, 0.4797, 0.7017], ["O", "8c", 0.244, 0.2278, 0.6067]], "relaxed_in": "r²SCAN", "starting_structure": "a calculated one from the Materials Project"}, "values": {"formation_energy_with_its_atom_put_in_its_element_eV": null, "element_as": null, "change_of_net_moment_muB": null}, "ground_state": {"method": "r²SCAN", "program": "dft", "energy_above_hull_meV_per_atom": 7, "magnetic_order": "none"}, "notes_on_the_results": {"notes": ["Its energy isn't settled. Of the 78 atoms over 5.0 Å away, it moves 3 by more than the 0.5 Å that is allowed. The largest such move is O's 1.05 Å, so the supercell may be too small for it, or the crystal unstable. In a supercell of 114 atoms that repeats every 11.1 Å, the calculation gave 11.10 eV for the vacancy on P1, against black P (space group Cmce; measured enthalpies usually start from red P or else from white P, which lies higher). The cell's net moment changed by 1.00 μB. A lone vacancy's energy in this crystal may be very different, so nothing here counts as a value. A learned potential (PET-OMat) gave DFT its first guess. 20 further starting structures for DFT had a new bond or two between the vacancy's anions, or one anion moved into the empty site. One of the first kind gave the lowest form, though those anions moved apart again.", "The remaining notes are on the crystal's structure and ground state.", "Learned potentials relaxed some other structures of this formula and put them higher, and DFT didn't calculate them, so one may still be lower."]}, "run_times": {"this_property": ["The learned potential PET-OMat, relaxations of a supercell with a vacancy (113 atoms, 2 defect positions): 8.6 min on 16 vCPUs (AMD EPYC).", "r²SCAN relaxation in a fixed cell, 53 runs (4 k-points): from 49 s (113 atoms, 14 steps) to 5.5 min (113 atoms, spin-polarised, 24 steps) on 16 vCPUs, summing to 2.0 h.", "r²SCAN single point, 55 runs: from 25 s (113 atoms, 4 k-points, spin-polarised) to 3.8 min (113 atoms, 12 k-points, spin-polarised) on 16 vCPUs, summing to 55 min.", "r²SCAN single point, 2 runs (38 atoms): 34 s (12 k-points) and 63 s (36 k-points) on 4 vCPUs (Intel Xeon).", "Together these used 49 vCPU-hours.", "Its runs, timed or not, include those on the perfect crystal, but not any shared ones behind its element's energy."]}}